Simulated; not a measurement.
{"formula": "InSiS3", "space_group": "C2/m", "property": "Seebeck coefficient against doping and temperature", "of": {"carriers": "holes"}, "method": {"name": "Boltzmann equation at a constant relaxation time, on HSE06's bands with spin–orbit coupling", "program": "The DFT code and BoltzTraP2 26.3.1", "known_error": "In our only tests with gaps over 1 eV in r²SCAN, on three oxides and TiCoSb, whose gaps reach 2.2 eV, it fell short of all 14 measured coefficients, typically by a third. Our tests had bands that were fitted to HSE06's levels at fewer k-points. Our checks add no k-points between the lines that a note describes, so a value can occasionally be off by several times what they show, above all where many bands cross near an edge, as in a supercell."}, "notes": ["Each mass is that of one parabolic band with as many holes and the same conductivity or Seebeck coefficient.", "The values without an axis are for grains of all orientations side by side. In so low a symmetry the axes are the conductivity's principal ones, which are found anew at each doping and temperature.", "While one sign of carrier conducts, the coefficient depends on how the relaxation time changes with energy, and not on its length. The second set of values has scattering in proportion to the density of states, which in doped crystals missed measurements by more, nearly always falling short, and sometimes had the wrong sign.", "The highest power factor is sought among the dopings of 10¹⁷ to 10²¹ per cm³ that give the coefficient the carriers' own sign, and leave the Fermi level within 0.5 eV of the gap.", "Doping only moves the Fermi level in the static crystal's bands, which is crude at 10²¹ per cm³. Phonon drag and polarons are left out, and whether the crystal can be so doped or so heated isn't calculated.", "The remaining notes are on the crystal's structure and ground state.", "The gap in r²SCAN+rVV10 is typically 20 to 30% too narrow, by our tests."], "structure": {"cell": {"a": 11.987, "b": 3.532, "c": 10.344, "beta": 91.49}, "sites": [["In", "4i", 0.0937, 0, 0.082], ["Si", "4i", 0.3942, 0, 0.2956], ["S", "4i", 0.1464, 0, 0.5897], ["S", "4i", 0.3091, 0, 0.1141], ["S", "4i", 0.4303, 0, 0.7359]], "relaxed_in": "r²SCAN+rVV10", "starting_structure": "a calculated one from the Alexandria database"}, "values": {"net_doping_per_cm3": [1e+18, 1e+19, 1e+20, 1e+21], "seebeck_coefficient_microvolt_per_K": {"300 K": [656, 458, 266, 93], "600 K": [730, 531, 334, 140], "900 K": [761, 562, 364, 166]}, "seebeck_coefficient_with_scattering_by_density_of_states_microvolt_per_K": {"300 K": [578, 382, 198, 68], "600 K": [697, 499, 305, 137], "900 K": [754, 556, 359, 174]}, "seebeck_coefficient_by_axis_microvolt_per_K": {"best conducting": {"300 K": [701, 502, 302, 108], "600 K": [753, 554, 356, 156], "900 K": [780, 581, 383, 182]}, "second": {"300 K": [612, 414, 224, 65], "600 K": [694, 496, 299, 111], "900 K": [728, 530, 331, 134]}, "third": {"300 K": [639, 442, 250, 78], "600 K": [707, 509, 311, 113], "900 K": [731, 533, 334, 131]}}, "conductivity_over_relaxation_time_1e18_per_ohm_m_s": {"300 K": [0.015, 0.15, 1.5, 12], "600 K": [0.012, 0.12, 1.2, 11], "900 K": [0.01, 0.1, 1.0, 9.3]}, "conductivity_over_relaxation_time_by_axis_1e18_per_ohm_m_s": {"best conducting": {"300 K": [0.02, 0.2, 2.1, 22], "600 K": [0.02, 0.2, 2.0, 20], "900 K": [0.019, 0.19, 1.9, 18]}, "second": {"300 K": [0.017, 0.17, 1.5, 8.8], "600 K": [0.0098, 0.097, 0.94, 7.0], "900 K": [0.0071, 0.071, 0.69, 5.6]}, "third": {"300 K": [0.0087, 0.087, 0.82, 6.1], "600 K": [0.006, 0.059, 0.58, 4.7], "900 K": [0.0045, 0.045, 0.44, 3.7]}}, "fermi_level_below_the_valence_band_top_eV": {"300 K": [-0.13, -0.07, -0.01, 0.09], "600 K": [-0.32, -0.2, -0.08, 0.06], "900 K": [-0.53, -0.35, -0.17, 0.03]}, "conductivity_mass_in_electron_masses": {"300 K": [1.8, 1.9, 1.9, 2.3], "600 K": [2.3, 2.3, 2.4, 2.7], "900 K": [2.7, 2.7, 2.8, 3.0]}, "seebeck_mass_in_electron_masses": {"300 K": [3.5, 3.5, 3.6, 3.3], "600 K": [3.1, 3.1, 3.1, 2.8], "900 K": [2.6, 2.6, 2.6, 2.4]}, "highest_power_factor_over_relaxation_time_1e10_W_per_m_K2_s": {"300 K": 14, "600 K": 22, "900 K": 26}, "doping_at_that_power_factor_per_cm3": {"300 K": 4e+20, "600 K": 6e+20, "900 K": 8e+20}, "seebeck_coefficient_at_that_power_factor_microvolt_per_K": {"300 K": 163, "600 K": 181, "900 K": 189}, "gap_of_these_bands_eV": 2.29}, "ground_state": {"method": "r²SCAN+rVV10", "program": "dft", "energy_above_hull_meV_per_atom": 61, "magnetic_order": "none"}, "notes_on_the_results": {"notes": ["HSE06's levels were calculated at every k-point. A rough fit to them, from r²SCAN's bands, served only to choose the first of those k-points.", "The bands have a gap of 2.29 eV, against a gap of 1.86 eV in r²SCAN with spin–orbit coupling.", "Within 0.3 eV of their top, the valence bands have maxima at the zone-boundary point k = (0, 0, 0.5) (one valley). Here k is in the reciprocal axes of the conventional cell. Valleys with a barrier of under 15 meV between them count as one. Where two bands cross, the interpolation can make the crossing look like a valley.", "The sums count the calculated bands' states within 1.2 eV of the band edges, with BoltzTraP2's limit on the Fermi function's argument (fd._FD_XMAX) set to 60. For the second set, our script finds the mean squared velocity at each energy in bins of 0.005 meV, on up to eight randomly shifted k-meshes.", "BoltzTraP2 interpolated the bands from 1,777 k-points that symmetry leaves distinct, and misses further points near the edges by about 1 meV. The crystal's lattice planes lie up to 10.3 Å apart, so each k-point near a band edge was put on a line of 16 across the zone, at right angles to those planes. As a check, the sums were repeated with lines of half as many, and with a Fourier series that is smoother from one line to the next, each time with other random shifts. That changes the given tables of Seebeck coefficients and conductivities by 1% or less, with a coefficient's size taken as at least 86 μV/K and at most 500.", "The remaining notes are on the crystal's structure and ground state.", "The crystal lies 61 meV per atom above another structure of this formula, one built by analogy with a form of InSiTe₃, in space group P-31m."]}, "run_times": {"this_property": ["r²SCAN single point, 2 runs (10 atoms): 8 s (60 k-points) and 14 s (192 k-points) on 4 vCPUs (AMD EPYC).", "r²SCAN single point with band energies (10 atoms, 60 k-points, bands at 105 k-points): 8 s on 16 vCPUs (AMD EPYC).", "r²SCAN single point with band energies, 2 runs (10 atoms, 60 k-points): 9 s (bands at 44 k-points) and 11 s (bands at 33 k-points) on 4 vCPUs (AMD EPYC).", "r²SCAN+SOC single point with band energies, 7 runs (10 atoms, 60 k-points): from 5 s (bands at 11 k-points) to 42 s (bands at 62 k-points) on 16 vCPUs, summing to 2.0 min.", "Gaussian-process model of a hybrid's correction to the bands, 4 runs: 2 to 3 s each on 4 vCPUs (Intel Xeon), summing to 10 s.", "HSE06+SOC single point with band energies, 3 runs (10 atoms, 24 k-points, light settings): from 42 s (bands at 20 k-points) to 2.4 min (bands at 26 k-points) on 16 vCPUs, summing to 4.6 min.", "HSE06+SOC single point with band energies, 8 runs (10 atoms, 24 k-points, light settings): from 8.5 min (bands at 182 k-points) to 24 min (bands at 255 k-points) on 16 vCPUs (Intel Xeon), summing to 2.0 h.", "BoltzTraP2, band interpolation and Boltzmann transport, 3 runs (10 atoms, 8 bands): from 17 s (898 irreducible k-points) to 42 s (1,777 irreducible k-points) on 4 vCPUs (AMD EPYC), summing to 97 s.", "BoltzTraP2, band interpolation and search for valleys (10 atoms, 8 bands, 482 irreducible k-points): 6 s on 4 vCPUs (AMD EPYC).", "Together these used 34 vCPU-hours."]}}